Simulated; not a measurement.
{"formula": "C4H9NaO7", "space_group": "P-1", "property": "Seebeck coefficient against doping and temperature", "of": {"carriers": "electrons"}, "method": {"name": "Boltzmann equation at a constant relaxation time, on HSE06's bands with spin–orbit coupling, as our own script fitted them to its levels and r²SCAN's", "program": "The DFT code and BoltzTraP2 26.3.1", "known_error": "In our only tests with gaps over 1 eV in r²SCAN, on three oxides and TiCoSb, whose gaps reach 2.2 eV, it fell short of all 14 measured coefficients, typically by a third."}, "notes": ["BoltzTraP2 interpolated the bands from 152 k-points that symmetry leaves distinct, and misses further points near the edges by about 1 meV.", "Each mass is that of one parabolic band with as many electrons and the same conductivity or Seebeck coefficient.", "While one sign of carrier conducts, the coefficient depends on how the relaxation time changes with energy, and not on its length. The second set of values has scattering in proportion to the density of states, which in doped crystals missed measurements by more, nearly always falling short, and sometimes had the wrong sign.", "The highest power factor is sought among the dopings of 10¹⁷ to 10²¹ per cm³ that give the coefficient the carriers' own sign, and leave the Fermi level within 0.5 eV of the gap.", "Doping only moves the Fermi level in the static crystal's bands, which is crude at 10²¹ per cm³. Phonon drag and polarons are left out, and whether the crystal can be so doped or so heated isn't calculated.", "The remaining notes are on the crystal's structure and ground state.", "The gap in r²SCAN+rVV10 is typically 20 to 30% too narrow, by our tests."], "caution": "Some of these results are doubtful; see the notes after them.", "values": {"net_doping_per_cm3": [1e+18, 1e+19, 1e+20, 1e+21], "seebeck_coefficient_microvolt_per_K": {"300 K": [-649, -451, -253, -72], "600 K": [-705, -507, -308, -109], "900 K": [-728, -529, -330, -125]}, "seebeck_coefficient_with_scattering_by_density_of_states_microvolt_per_K": {"300 K": [-640, -441, -244, -64], "600 K": [-694, -495, -296, -95], "900 K": [-715, -517, -318, -111]}, "seebeck_coefficient_by_axis_microvolt_per_K": {"best conducting": {"300 K": [-650, -452, -254, -75], "600 K": [-709, -511, -312, -115], "900 K": [-733, -534, -336, -131]}, "second": {"300 K": [-647, -449, -251, -65], "600 K": [-697, -499, -300, -96], "900 K": [-716, -518, -319, -110]}, "third": {"300 K": [-601, -403, -208, -42], "600 K": [-666, -468, -270, -81], "900 K": [-699, -501, -302, -106]}}, "conductivity_over_relaxation_time_1e18_per_ohm_m_s": {"300 K": [0.0075, 0.075, 0.74, 7.0], "600 K": [0.007, 0.07, 0.69, 6.4], "900 K": [0.0062, 0.062, 0.62, 5.6]}, "conductivity_over_relaxation_time_by_axis_1e18_per_ohm_m_s": {"best conducting": {"300 K": [0.015, 0.15, 1.5, 14], "600 K": [0.014, 0.14, 1.4, 13], "900 K": [0.013, 0.13, 1.3, 12]}, "second": {"300 K": [0.0076, 0.076, 0.75, 6.8], "600 K": [0.0068, 0.068, 0.68, 5.9], "900 K": [0.0058, 0.058, 0.58, 4.9]}, "third": {"300 K": [7.1e-05, 0.00071, 0.0064, 0.037], "600 K": [4.7e-05, 0.00047, 0.0045, 0.032], "900 K": [3.6e-05, 0.00036, 0.0035, 0.026]}}, "fermi_level_above_the_conduction_band_bottom_eV": {"300 K": [-0.14, -0.08, -0.02, 0.1], "600 K": [-0.32, -0.2, -0.08, 0.08], "900 K": [-0.52, -0.34, -0.16, 0.06]}, "conductivity_mass_in_electron_masses": {"300 K": [3.8, 3.8, 3.8, 4.0], "600 K": [4.0, 4.0, 4.1, 4.4], "900 K": [4.5, 4.5, 4.6, 5.1]}, "seebeck_mass_in_electron_masses": {"300 K": [3.3, 3.3, 3.2, 2.5], "600 K": [2.6, 2.6, 2.5, 2.0], "900 K": [2.0, 2.0, 2.0, 1.6]}, "highest_power_factor_over_relaxation_time_1e10_W_per_m_K2_s": {"300 K": 5.6, "600 K": 9.7, "900 K": 11}, "doping_at_that_power_factor_per_cm3": {"300 K": 3e+20, "600 K": 4e+20, "900 K": 5e+20}, "seebeck_coefficient_at_that_power_factor_microvolt_per_K": {"300 K": -168, "600 K": -179, "900 K": -192}, "gap_of_these_bands_eV": 4.48}, "structure": {"cell": {"a": 5.858, "b": 6.078, "c": 11.143, "alpha": 103.76, "beta": 91.23, "gamma": 99.19}, "sites": [["Na", "2i", 0.2465, 0.4596, 0.0691], ["H", "2i", 0.0928, 0.2479, 0.4947], ["H", "2i", 0.1761, 0.1637, 0.2309], ["H", "2i", 0.1832, 0.8993, 0.0473], ["H", "2i", 0.1801, 0.7894, 0.906], ["H", "2i", 0.2408, 0.3621, 0.8272], ["H", "2i", 0.3644, 0.1642, 0.8366], ["H", "2i", 0.4231, 0.6904, 0.3574], ["H", "2i", 0.432, 0.1593, 0.199], ["H", "2i", 0.4809, 0.2266, 0.4306], ["C", "2i", 0.0571, 0.6888, 0.3503], ["C", "2i", 0.1897, 0.8077, 0.6485], ["C", "2i", 0.2837, 0.7165, 0.4193], ["C", "2i", 0.3385, 0.7643, 0.5413], ["O", "2i", 0.0271, 0.2029, 0.3693], ["O", "2i", 0.0485, 0.6382, 0.2364], ["O", "2i", 0.131, 0.2847, 0.5908], ["O", "2i", 0.1421, 0.7533, 0.9843], ["O", "2i", 0.2781, 0.1572, 0.1621], ["O", "2i", 0.2881, 0.8525, 0.7548], ["O", "2i", 0.3773, 0.3293, 0.8676]], "relaxed_in": "r²SCAN+rVV10", "starting_structure": "a measured one from the Crystallography Open Database"}, "ground_state": {"method": "r²SCAN+rVV10", "program": "dft", "energy_above_hull_meV_per_atom": 103, "magnetic_order": "none"}, "notes_on_the_results": {"notes": ["The bands are r²SCAN's, corrected by a fit to HSE06's own levels at 61 k-points. Near the edges the fit misses a point that is left out of it by about 27 meV, on average.", "The bands have a gap of 4.48 eV, against a gap of 3.37 eV in r²SCAN with spin–orbit coupling.", "Within 0.3 eV of their bottom, the conduction bands have minima at the zone-boundary point k = (0.5, 0, 0) (one valley). Here k is in the reciprocal axes of the conventional cell. Near the valence band's top the fit misses one of HSE06's own levels by 82 meV. Valleys with a barrier of under 15 meV between them count as one.", "The values without an axis are for grains of all orientations side by side. In so low a symmetry the axes are the conductivity's principal ones, which are found anew at each doping and temperature. It can conduct under 5% as well along the third as it does at best, so the coefficient there is of little use."]}, "run_times": {"this_property": ["r²SCAN single point, 2 runs (42 atoms): 7 s (30 k-points) and 15 s (108 k-points) on 16 vCPUs (AMD EPYC).", "r²SCAN single point with band energies, 2 runs (42 atoms, 30 k-points): 12 s (bands at 66 k-points) and 13 s (bands at 108 k-points) on 16 vCPUs (AMD EPYC).", "r²SCAN+SOC single point with band energies, 4 runs (42 atoms, 30 k-points): from 26 s (bands at 7 k-points) to 79 s (bands at 55 k-points) on 16 vCPUs (Intel Xeon), summing to 3.8 min.", "Gaussian-process model of a hybrid's correction to the bands, 5 runs: 1 to 3 s each on 4 vCPUs (AMD EPYC), summing to 9 s.", "HSE06+SOC single point with band energies, 5 runs (42 atoms, 12 k-points, light settings): from 79 s (bands at 9 k-points) to 2.5 min (bands at 12 k-points) on 32 vCPUs (Intel Xeon), summing to 9.5 min.", "BoltzTraP2, band interpolation and Boltzmann transport (42 atoms, 19 bands, 152 irreducible k-points): 6 s on 4 vCPUs (AMD EPYC).", "BoltzTraP2, band interpolation and search for valleys (42 atoms, 19 bands, 152 irreducible k-points): 3 s on 4 vCPUs (AMD EPYC).", "Together these used 6.3 vCPU-hours."]}}